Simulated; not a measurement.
{"formula": "SrCuSbSe3", "space_group": "P2_1/m", "property": "spin–orbit splittings at the band edges", "method": {"name": "r²SCAN with spin–orbit coupling", "program": "dft", "known_error": "In our tests on 11 semiconductors with no atom heavier than tellurium, r²SCAN's split-off energies were typically 5% under the measured ones (in Carrier and Wei, arXiv:cond-mat/0403409), while its gaps are usually too narrow, and its spin splittings have had only one test against measurement (Sakano et al., arXiv:1205.3005)."}, "notes": ["The bands, and so the gap, were made self-consistent with spin–orbit coupling, with no atom moved.", "The crystal has an inversion, which with time reversal keeps every level twofold, so no band's spins are split.", "Coordinates of k are in the reciprocal axes of the conventional cell.", "The remaining notes are on the crystal's structure and ground state.", "r²SCAN+rVV10 puts Cu's and Ag's filled d levels too high, so such a compound's gap is typically 0.6 to 1.1 eV too narrow, and can close."], "values": {"r²SCAN_gap_without_the_coupling_eV": 0.78, "r²SCAN_gap_with_the_coupling_eV": 0.69, "valence_top_at": "zone-boundary point k = (0, 0, 0.5)", "conduction_bottom_at": "zone-boundary point k = (0.5, 0, 0)", "valence_spin_splitting_meV": 0, "valence_spin_splitting_coefficient_α_eV_Å": 0, "conduction_spin_splitting_meV": 0, "conduction_spin_splitting_coefficient_α_eV_Å": 0}, "structure": {"cell": {"a": 8.588, "b": 4.071, "c": 8.912, "beta": 103.3}, "sites": [["Sr", "2e", 0.1812, 0.25, 0.2443], ["Cu", "2e", 0.0721, 0.25, 0.5773], ["Sb", "2e", 0.6677, 0.25, 0.158], ["Se", "2e", 0.1061, 0.25, 0.8689], ["Se", "2e", 0.5652, 0.25, 0.8278], ["Se", "2e", 0.7793, 0.25, 0.4837]], "relaxed_in": "r²SCAN+rVV10", "starting_structure": "a calculated one from the Alexandria database"}, "ground_state": {"method": "r²SCAN+rVV10", "program": "dft", "energy_above_hull_meV_per_atom": 49, "magnetic_order": "none"}, "notes_on_the_results": {"notes": ["Without the coupling, neither edge is a threefold level that lies clear of the other bands, so no split-off energy is given."]}, "run_times": {"this_property": ["r²SCAN single point, 2 runs (12 atoms): 13 s (36 k-points) and 41 s (144 k-points) on 4 vCPUs (AMD EPYC).", "r²SCAN single point with band energies, 2 runs (12 atoms, 72 k-points): 12 s (bands at 42 k-points) and 20 s (bands at 147 k-points) on 16 vCPUs (AMD EPYC).", "r²SCAN+SOC single point with band energies (12 atoms, 48 k-points, with a search for the band edges over many further k-points): 24 s on 16 vCPUs (AMD EPYC).", "Together these used 19 vCPU-minutes."]}}